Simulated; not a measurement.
{"formula": "TlPuO4", "space_group": "P2_1/c", "property": "relaxed structure and formation energy", "method": {"name": "r²SCAN+U (U = 1 eV on Pu)", "program": "dft", "known_error": "On 18 oxides and halides of Np and Pu in our tests, each left out of the fit of its elements' energies, it missed measured formation enthalpies by 0.04 eV per atom on average, but, partly against estimated enthalpies, it put some halides 0.05 to 0.27 too low."}, "notes": ["A learned potential took the relaxation's first steps, and DFT finished it. No distortion of lower symmetry was looked for, except any that an order of spins or orbitals brings, so the crystal may be unstable against one.", "The values with spin–orbit coupling rest on a further run, with no atom moved and the spins started along c. All the others leave it out.", "The hull is built from a list of measured and predicted phases of these elements, in the same method. Most of those were relaxed by a learned potential and then loosely by DFT, which in a few left the potential's cell as it was.", "The energies of the metals with a U, and of O₂, F₂ and Cl₂, each have a shift that is fitted to measured formation enthalpies.", "The density takes Pu's mass number as 244.", "A label such as O1 counts that element's sites, in the structure's order.", "The formation energy is relative to hcp Tl, Pu's fitted energy and O₂'s fitted energy.", "Our list of phases has no other structure of this formula, so none was compared.", "The moments on plutonium are the spins alone, without the orbital moment, which opposes the spin and is usually as large or larger. The real moments on plutonium, and their order, may be quite different, or they may vanish.", "Plutonium has no stable isotope, so this crystal is radioactive.", "The formation energy isn't corrected for spin–orbit coupling.", "In our tests on NpO₂ and PuO₂, the gap in r²SCAN+U was 0.9 to 1.4 eV too narrow (against the measured gaps in McCleskey et al., J. Appl. Phys. 113, 013515, 2013).", "With spin–orbit coupling a gap in r²SCAN+U is usually too narrow, so it needn't be nearer the real one than the gap without.", "r²SCAN+U can choose the wrong magnetic order, or give one to a crystal that really has none."], "caution": "Some of these results are doubtful; see the notes after them.", "values": {"formation_energy_eV_per_atom": -1.958, "energy_above_hull_meV_per_atom": 212, "band_gap_eV": 1.87, "gap_is_direct": false, "least_direct_gap_eV": 2.0, "density_g_per_cm3": 8.46, "volume_Å3_per_atom": 16.76, "magnetic_order": "antiferromagnetic", "kind_of_order_is_decided_in_this_method": true, "net_moment_μB_per_formula_unit": 0.0, "band_gap_with_spin_orbit_eV": 1.19, "dimensions_of_bonding": 3, "is_polar": false, "nearest_neighbours_Å": {"Pu–O": 1.82, "Tl–O": 2.75}, "neighbours": {"Tl": "8 O at 2.75 to 3.17 Å [4 more O at 3.66 to 3.75 Å]", "Pu": "6 O (2 at 1.82, 2 at 1.93 and 2 at 2.35 Å) [PuO₆ octahedron, uneven bonds, angles 86 to 94°]", "O1": "1 Pu at 1.82 Å and 3 Tl (1 at 2.75, 1 at 3.12 and 1 at 3.17 Å)", "O2": "2 Pu at 1.93 and 2.35 Å (141° apart) and 1 Tl at 2.92 Å"}, "lowest_mixture_of_other_formulas": [{"formula": "PuO2", "space_group": "Fm-3m", "share_of_atoms": 0.5, "formation_energy_eV_per_atom": -3.613, "structure_is_from": "the Materials Project"}, {"formula": "Tl2O3", "space_group": "Ia-3", "share_of_atoms": 0.417, "formation_energy_eV_per_atom": -0.872, "structure_is_from": "the Materials Project"}, {"formula": "O2", "share_of_atoms": 0.083}], "energy_above_that_mixture_meV_per_atom": 212}, "structure": {"cell": {"a": 6.217, "b": 5.861, "c": 5.532, "beta": 93.57}, "sites": [["Tl", "2a", 0, 0, 0], ["Pu", "2d", 0.5, 0, 0.5], ["O", "4e", 0.2236, 0.094, 0.5213], ["O", "4e", 0.4122, 0.6685, 0.7115]], "relaxed_in": "r²SCAN+U (U = 1 eV on Pu)", "before_relaxation": {"source": "a calculated one from the Alexandria database", "space_group": "P2_1/c", "cell": {"a": 6.501, "b": 5.811, "c": 5.873, "beta": 100.8}, "sites": [["Tl", "2a", 0, 0, 0], ["Pu", "2d", 0.5, 0, 0.5], ["O", "4e", 0.2248, 0.0998, 0.4637], ["O", "4e", 0.4205, 0.6941, 0.725]]}}, "notes_on_the_results": {"notes": ["Through its 8 O, Tl shares edges with 6 Tl and 2 Pu, and corners with 6 Pu. Through its 6 O, Pu shares edges with 2 Tl, and corners with 6 Tl and 4 Pu (Pu–O–Pu 141°).", "Occupations of the f shells' natural orbitals, out of 1 for each spin, with U = 1 eV on Pu: Pu, majority 0.99, 0.63, 0.54, 0.30, 0.26, 0.24, 0.18 and minority 0.57, 0.41, 0.26, 0.22, 0.19, 0.18, 0.00. These 5f orbitals are found without spin–orbit coupling, which would mix them, so the real states are combinations of them.", "The electrons with a U may settle in several states, and this is the lowest that a search found in this cell.", "The band gap is indirect, from the zone-boundary point k = (0, 0.5, 0) to Γ. The least direct gap lies at the zone-boundary point k = (0.5, 0, 0). Here k is in the reciprocal axes of the conventional cell."]}, "run_times": {"relaxation_and_ground_state": ["The learned potential PET-OMat, first guess at the structure, which DFT may not use (12 atoms): 10 s on 4 vCPUs (Intel Xeon).", "r²SCAN+U single point, 16 runs: from 25 s (12 atoms, 48 k-points, light settings) to 2.9 min (24 atoms, 24 k-points, spin-polarised, light settings) on 4 vCPUs (Intel Xeon), summing to 20 min.", "r²SCAN+U single point, 13 runs (spin-polarised): from 23 s (12 atoms, 144 k-points, light settings) to 61 s (24 atoms, 75 k-points, light settings) on 16 vCPUs (Intel Xeon), summing to 8.6 min.", "r²SCAN+U search for the lowest filling of the orbitals, 2 runs (12 atoms, spin-polarised, light settings): 22 s (16 k-points) and 30 s (18 k-points) on 4 vCPUs (Intel Xeon).", "r²SCAN+U relaxation, 6 runs (12 atoms, spin-polarised): from 36 s (48 k-points, 2 steps) to 3.7 min (40 k-points, 17 steps) on 16 vCPUs (Intel Xeon), summing to 12 min.", "r²SCAN+U single point with band energies, 2 runs (12 atoms, 200 k-points, spin-polarised): 77 s (bands at 66 k-points) and 2.4 min (bands at 174 k-points) on 16 vCPUs (Intel Xeon).", "r²SCAN+U single point with band energies (12 atoms, 36 k-points, bands at 13 k-points, spin-polarised): 61 s on 4 vCPUs (Intel Xeon).", "r²SCAN+U+SOC single point with band energies, 2 runs (12 atoms, 36 k-points): 2.5 min (bands at 13 k-points) and 8.9 min (with a search for the band edges over many further k-points) on 16 vCPUs (Intel Xeon).", "Together these used 11 vCPU-hours."]}}